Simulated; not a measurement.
{"formula": "CoCrTeO6", "space_group": "P-31c", "property": "magnetic moments under pressure", "method": {"name": "r²SCAN+U (U = 2.3 eV on Co and 1 eV on Cr), from cells of slightly less and more volume with the shape and atoms relaxed, at 0 K", "program": "dft", "known_error": "In our tests of r²SCAN on three strongly magnetic metals, the net moment's fall with pressure was within 12% of the measured one in two of them, but three times too small in YFe₂, and in 29 crystals whose d ln m/d ln V was 1 or more, another meta-GGA found no magnetic order in half, and typically differed by a factor of two in the rest."}, "notes": ["The values leave out spin–orbit coupling.", "The remaining notes are on the crystal's structure and ground state.", "r²SCAN+U can choose the wrong magnetic order, or give one to a crystal that really has none."], "caution": "Some of these results are doubtful; see the notes after them.", "values": {"hydrostatic_bulk_modulus_GPa": 138}, "structure": {"cell": {"a": 5.023, "c": 8.816}, "sites": [["Co", "2b", 0, 0, 0], ["Cr", "2c", "1/3", "2/3", 0.25], ["Te", "2d", "2/3", "1/3", 0.25], ["O", "12i", -0.001, 0.352, 0.633]], "relaxed_in": "r²SCAN+U (U = 2.3 eV on Co and 1 eV on Cr)", "starting_structure": "a calculated one from the Alexandria database"}, "ground_state": {"method": "r²SCAN+U", "program": "dft", "energy_above_hull_meV_per_atom": 72, "magnetic_order": "ferrimagnetic"}, "notes_on_the_results": {"notes": ["With 2% less and more volume (steps of 0.02 in ln V), and the shape and atoms relaxed, in the same magnetic order, the pressure changes by +2.92 and −2.62 GPa, which is a bulk modulus of 138 GPa. Each 1% of volume changes a by 0.18% and c by 0.63%.", "The integral of the spin density's size, which is 0.63 μB per atom, changes by +1.01% when squeezed and by −0.98% when stretched, so d ln m/d ln V is −0.50. The net moment doesn't change.", "Its elastic constants didn't settle whether the structure is mechanically stable, and these results are for it with its symmetry kept.", "The remaining notes are on the crystal's structure and ground state.", "The Co and Cr ions lie on a symmetry axis and, by a rough count from the net moment, may have their d level partly filled, and no run started from a Jahn–Teller distortion that alternates from ion to ion. So r²SCAN+U could have missed a gap that needs such a distortion, or an order of the orbitals or charges.", "The crystal comes out as a metal with its U, which suits insulators: a U favours moments, and an order of charges or orbitals that would open a gap can be missed."]}, "run_times": {"this_property": ["r²SCAN+U relaxation in a fixed cell, 5 runs (18 atoms, 600 k-points, spin-polarised): from 26 s (1 step) to 55 s (3 steps) on 16 vCPUs (Intel Xeon), summing to 3.5 min."]}}